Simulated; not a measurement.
{"material": "amorphous Si₉₂B₈ oxynitride with 61% N", "family": "silicate glasses and oxynitrides", "design": {"base": "Si", "second": "B", "second_percent": 8, "third": null, "third_percent": 0, "fourth": null, "fourth_percent": 0, "nitrogen": 61}, "nominal_atomic_percent": {"B": 3.2, "N": 36.62, "O": 23.41, "Si": 36.77}, "method": "One cell of this glass, which learned potentials quenched from the melt and DFT then relaxed. One cell's values scatter about the glass's. Springs kept the hot anions from pairing. So fast a quench leaves more disorder than a real glass has, and the composition may really crystallise or unmix. VASP then calculated the cells in r²SCAN+rVV10 at one k-point, without spin. A cell counts as relaxed if no force is over 0.15 eV/Å. A learned potential proposes how the ions follow a strain or a field, and directions in which it slides are pinned. That can leave one cell's modulus a fifth too high. The moduli are Voigt's averages, an upper bound. Neighbours are counted within 1.32 times the cation's usual distance to its three nearest anions, and their means are over the cations. The mean bond length averages each kind of bond's median. The formation energy is from the elements' crystals and molecules, whose runs had their own cutoff and k-meshes, with no correction. The electrons' responses are plain r²SCAN's. The spectrum is of independent electrons on a finer mesh, with the empty bands raised by HSE06's shift. Tauc's line is fitted where α is 30,000 to 200,000 per cm, and no gap is given where it ends well below the cells' lowest transitions. The index is at 633 nm, from ε∞ in a finite field, with that spectrum's dispersion.", "check_against_measurements": {"summary": "Against measurements on dense films and bulk glasses of oxides and oxynitrides, this method's mean error, and its root-mean-square error in a change, were: density 1% low and 5% (45 cases); Young's modulus 18% low and 21% (29 cases); index 1% high and 3% (34 cases); dielectric constant κ 3% low and 37% (76 cases); Tauc gap 13% low and 23% (31 cases, and 1 with no value). Over amorphous materials of all sorts, they were 1% high and 2% for 50 bond lengths, and 1% high and 13% for 53 coordination numbers. No formation energy or thermal conductivity was compared.", "properties": {"density": {"bar": "met", "least_change_taken_as_resolved": "12%"}, "Young's modulus": {"bar": "missed, with an error in a change of 21% (23% among films), against a bar of 11% and 64% for predicting no change", "least_change_taken_as_resolved": "26%"}, "refractive index": {"bar": "missed, with an error in a change of 4.1% among films, against a bar of 3.5% and 19% for predicting no change", "least_change_taken_as_resolved": "7%"}, "dielectric constant κ": {"bar": "missed, with an error in a change of 37% (45% among films), against a bar of 15% and 90% for predicting no change", "least_change_taken_as_resolved": "57%"}, "Tauc gap": {"bar": "missed, with an error in a change of 23%, against a bar of 9% and 39% for predicting no change", "least_change_taken_as_resolved": "26%"}, "mean bond length": {"bar": "missed, with an error in a change of 2.7% among films, against a bar of 2% and 22% for predicting no change", "least_change_taken_as_resolved": "4%"}, "mean coordination number": {"bar": "missed, with an error in a change of 13% (15% among films), against a bar of 10% and 69% for predicting no change", "least_change_taken_as_resolved": "17%"}}}, "atoms_in_the_cell": {"B": 4, "N": 36, "O": 24, "Si": 36}, "density_g_per_cm3": 2.884, "youngs_modulus_gpa": 184.605, "mean_coordination": 3.975, "mean_bond_length_angstrom": 1.685, "formation_energy_ev_per_atom": -1.681, "static_dielectric_constant": 7.007, "refractive_index": 1.86, "tauc_gap_ev": 4.838, "bulk_modulus_gpa": 130.418, "shear_modulus_gpa": 73.019, "electronic_dielectric_constant": 3.379, "hse06_gap_between_levels_at_gamma_ev": 3.999, "failures": [], "structure_from_the_learned_potential": {"cubic_cell_side_angstrom": 10.393, "positions_angstrom": {"B": [[8.583, 9.846, 6.493], [10.313, 0.631, 7.951], [10.337, 10.131, 0.085], [1.506, 5.111, 1.022]], "N": [[7.505, 1.49, 1.182], [7.881, 4.657, 1.474], [6.8, 4.616, 9.223], [4.486, 8.157, 9.952], [0.109, 4.388, 7.346], [0.372, 1.873, 7.445], [1.421, 3.717, 1.384], [4.785, 8.606, 7.111], [1.199, 3.683, 4.145], [0.318, 5.879, 0.744], [2.864, 3.388, 7.119], [2.805, 10.27, 0.179], [2.741, 8.744, 5.257], [5.489, 9.481, 4.548], [4.227, 7.067, 3.557], [9.878, 8.771, 0.38], [2.558, 5.843, 5.909], [4.919, 4.828, 5.712], [2.604, 1.682, 2.485], [3.278, 9.91, 3.066], [10.307, 1.023, 0.771], [3.986, 5.994, 8.32], [9.894, 8.14, 3.187], [5.23, 0.703, 1.401], [9.596, 3.299, 0.129], [6.536, 7.364, 8.833], [9.277, 5.313, 3.778], [1.909, 2.319, 9.477], [2.988, 0.456, 7.604], [8.717, 6.307, 9.935], [1.608, 6.282, 3.435], [2.906, 5.668, 0.949], [5.454, 3.596, 1.279], [7.073, 8.905, 0.914], [0.182, 6.953, 5.706], [3.529, 4.264, 3.376]], "O": [[8.346, 5.926, 7.217], [9.22, 10.291, 7.622], [6.29, 3.052, 6.917], [5.852, 6.308, 0.816], [0.543, 0.225, 3.506], [0.074, 7.035, 8.326], [5.942, 2.944, 4.015], [7.802, 7.141, 2.435], [1.838, 4.832, 9.09], [9.193, 10.013, 5.284], [8.357, 9.932, 2.677], [0.659, 10.339, 9.069], [2.117, 8.201, 7.457], [1.96, 7.501, 9.764], [6.023, 2.143, 9.417], [6.308, 7.097, 5.466], [2.135, 1.213, 5.22], [6.216, 5.306, 3.427], [4.463, 1.914, 5.703], [7.385, 9.251, 6.626], [8.377, 2.702, 8.012], [9.138, 3.058, 5.384], [9.374, 2.644, 2.851], [2.658, 8.108, 1.683]], "Si": [[3.638, 4.979, 6.903], [6.445, 4.834, 0.511], [7.867, 5.608, 2.855], [2.936, 6.688, 2.386], [10.28, 7.182, 9.962], [5.304, 6.176, 4.62], [2.255, 5.03, 4.429], [9.673, 9.691, 3.803], [2.964, 8.554, 0.178], [5.449, 3.173, 5.575], [1.449, 3.472, 8.136], [6.874, 3.115, 8.403], [9.046, 2.125, 1.323], [3.22, 9.268, 6.855], [6.843, 10.382, 1.691], [4.047, 8.802, 4.073], [9.58, 2.997, 6.957], [9.86, 3.65, 4.038], [10.383, 6.714, 3.969], [9.997, 6.044, 7.126], [2.815, 5.988, 9.627], [4.901, 7.494, 8.378], [2.222, 3.257, 2.763], [7.618, 6.086, 8.675], [2.112, 0.559, 3.743], [8.668, 8.413, 1.806], [0.769, 2.55, 0.306], [2.249, 0.691, 9.156], [5.98, 2.061, 0.657], [9.271, 4.953, 0.453], [5.173, 3.912, 2.948], [1.848, 7.433, 6.009], [6.098, 7.777, 0.085], [3.041, 1.793, 6.442], [6.046, 8.71, 5.882], [3.557, 0.476, 1.699]]}}, "structure_relaxed_by_dft": {"cubic_cell_side_angstrom": 10.38, "positions_angstrom": {"B": [[8.569, 9.833, 6.499], [10.306, 0.639, 7.947], [10.329, 10.119, 0.087], [1.498, 5.121, 1.035]], "N": [[7.492, 1.5, 1.189], [7.86, 4.647, 1.464], [6.777, 4.607, 9.204], [4.474, 8.156, 9.929], [0.113, 4.385, 7.325], [0.369, 1.881, 7.44], [1.434, 3.728, 1.387], [4.779, 8.589, 7.087], [1.195, 3.677, 4.145], [0.31, 5.881, 0.754], [2.868, 3.384, 7.105], [2.8, 10.259, 0.183], [2.735, 8.734, 5.246], [5.495, 9.462, 4.531], [4.233, 7.056, 3.553], [9.867, 8.762, 0.376], [2.57, 5.843, 5.902], [4.927, 4.81, 5.701], [2.584, 1.671, 2.48], [3.278, 9.899, 3.069], [10.296, 1.023, 0.767], [3.977, 5.983, 8.315], [9.861, 8.132, 3.194], [5.225, 0.703, 1.415], [9.597, 3.303, 0.126], [6.523, 7.352, 8.815], [9.27, 5.3, 3.772], [1.918, 2.319, 9.465], [2.992, 0.459, 7.589], [8.709, 6.292, 9.902], [1.606, 6.28, 3.431], [2.902, 5.672, 0.949], [5.435, 3.594, 1.274], [7.064, 8.891, 0.917], [0.184, 6.942, 5.7], [3.528, 4.25, 3.38]], "O": [[8.325, 5.909, 7.194], [9.211, 10.285, 7.622], [6.28, 3.011, 6.907], [5.836, 6.309, 0.813], [0.529, 0.225, 3.501], [0.076, 7.031, 8.306], [5.952, 2.933, 4.0], [7.795, 7.118, 2.416], [1.82, 4.824, 9.088], [9.168, 10.009, 5.285], [8.332, 9.924, 2.678], [0.67, 10.332, 9.059], [2.123, 8.196, 7.456], [1.947, 7.492, 9.757], [6.013, 2.124, 9.405], [6.315, 7.082, 5.461], [2.121, 1.206, 5.216], [6.218, 5.294, 3.424], [4.454, 1.901, 5.666], [7.377, 9.229, 6.634], [8.37, 2.7, 8.014], [9.105, 3.052, 5.38], [9.362, 2.64, 2.846], [2.659, 8.106, 1.686]], "Si": [[3.645, 4.969, 6.895], [6.419, 4.831, 0.507], [7.861, 5.591, 2.849], [2.94, 6.684, 2.386], [10.271, 7.175, 9.944], [5.304, 6.164, 4.614], [2.25, 5.024, 4.426], [9.644, 9.681, 3.806], [2.957, 8.545, 0.179], [5.454, 3.153, 5.56], [1.45, 3.468, 8.123], [6.861, 3.101, 8.393], [9.036, 2.13, 1.315], [3.221, 9.261, 6.84], [6.844, 10.372, 1.691], [4.048, 8.788, 4.067], [9.563, 3.0, 6.949], [9.844, 3.641, 4.039], [10.369, 6.707, 3.964], [9.978, 6.034, 7.111], [2.809, 5.976, 9.618], [4.889, 7.486, 8.359], [2.215, 3.247, 2.766], [7.599, 6.074, 8.652], [2.099, 0.549, 3.739], [8.656, 8.395, 1.799], [0.782, 2.554, 0.314], [2.262, 0.694, 9.146], [5.965, 2.061, 0.659], [9.252, 4.95, 0.451], [5.168, 3.902, 2.944], [1.845, 7.426, 6.009], [6.088, 7.773, 0.075], [3.041, 1.79, 6.428], [6.048, 8.694, 5.872], [3.55, 0.475, 1.703]]}}, "run_times": ["melt and quench on the learned potential PET-MAD-S 1.6 (with VASP's single points, to correct its pressure), 6 runs (100 to 103 atoms): 5,249 to 10,079 s each on 4 vCPUs (AMD EPYC).", "r²SCAN+rVV10 relaxation in VASP, 6 runs (100 to 103 atoms): 181 to 425 s each on 16 vCPUs (AMD EPYC, Intel Xeon).", "r²SCAN response to a field in VASP, 4 runs (100 atoms): 441 to 1,616 s each on 16 vCPUs (AMD EPYC, Intel Xeon).", "r²SCAN+rVV10 force constants in VASP, 4 runs (100 atoms): 411 to 1,844 s each on 16 vCPUs (AMD EPYC, Intel Xeon).", "r²SCAN+rVV10 elastic constants in VASP, 6 runs (100 to 103 atoms): 544 to 1,264 s each on 16 vCPUs (AMD EPYC, Intel Xeon).", "HSE06 levels in VASP, 4 runs (100 atoms): 94 to 115 s each on 16 vCPUs (AMD EPYC, Intel Xeon).", "r²SCAN optical spectrum in VASP, 4 runs (100 atoms): 463 to 654 s each on 16 vCPUs (AMD EPYC, Intel Xeon)."]}